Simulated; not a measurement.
{"formula": "Ca2NiRhSn2", "space_group": "Pmc2_1", "property": "Mössbauer parameters", "of": {"nucleus": "119Sn"}, "method": {"name": "r²SCAN", "program": "dft", "known_error": "In our tests its isomer shifts missed 27 measured ones by 0.12 mm/s on average, and its splittings were typically a quarter off, and too large for tin(II)."}, "notes": ["The parameters are for atoms at rest. Velocities are for the γ ray of 23.87 keV. The splitting has the sign of eQVzz, for the excited level's tabulated quadrupole moment Q of −132 mb (Stone, IAEA, INDC(NDS)-0833, 2021). A site's number counts its element's sites in the structure's order.", "The isomer shift is against CaSnO₃ or SnO₂, from the density at the nucleus by a straight line that is fitted to the measured shifts of 27 sites. How well it ranks similar crystals hasn't been tested.", "Spin–orbit coupling is left out, which can move the gradients at and beside Sn. In our tests it moved some heavy elements' by next to nothing, and Bi's in Bi₂Se₃ by over half."], "structure": {"cell": {"a": 4.545, "b": 7.647, "c": 7.369}, "sites": [["Ca", "2a", 0, 0.0618, 0], ["Ca", "2b", 0.5, 0.4326, 0.0378], ["Ni", "2a", 0, 0.3491, 0.702], ["Rh", "2b", 0.5, 0.1515, 0.3194], ["Sn", "2a", 0, 0.339, 0.3439], ["Sn", "2b", 0.5, 0.1766, 0.6894]], "relaxed_in": "r²SCAN", "starting_structure": "a calculated one, made by putting other elements into a structure from the Materials Project or the Crystallography Open Database and relaxing it with the learned potential PET-OMat"}, "values": {"sites": {"Sn1": {"isomer_shift_mm_per_s": 1.78, "quadrupole_splitting_mm_per_s": -0.38, "Vzz_1e21_V_per_m2": 4.54, "asymmetry": 0.07, "Vzz_axis": "towards a neighbouring Ni"}, "Sn2": {"isomer_shift_mm_per_s": 1.76, "quadrupole_splitting_mm_per_s": -0.72, "Vzz_1e21_V_per_m2": 8.6, "asymmetry": 0.28, "Vzz_axis": "towards a neighbouring Rh"}}, "mean_isomer_shift_mm_per_s": 1.77}, "ground_state": {"method": "r²SCAN", "program": "dft", "energy_above_hull_meV_per_atom": 13, "magnetic_order": "none"}, "notes_on_the_results": {"notes": ["By Löwdin's projections, Sn1's valence shell holds 1.41 s and 3.04 p electrons, of which the p orbital along the axis of Vzz holds 1.01 electrons, and the two across it 1.01 each on average; Sn2's valence shell holds 1.41 s and 3.09 p electrons, of which the p orbital along the axis of Vzz holds 0.95 electrons, and the two across it 1.07 each on average. These counts move charge from anions to cations, so they compare only between sites with like neighbours, and to about 0.03 electron. In our tests an imbalance of under 0.2 electron followed the gradient poorly. In a few test crystals an s electron was worth about +3.6 mm/s of shift, and a p electron −0.4."]}, "run_times": {"this_property": ["r²SCAN single point with electric field gradients, 2 runs (12 atoms): 20 s (350 k-points) and 31 s (720 k-points) on 16 vCPUs (AMD EPYC).", "r²SCAN single point (12 atoms, 350 k-points): 28 s on 16 vCPUs (AMD EPYC).", "Together these used 21 vCPU-minutes."]}}